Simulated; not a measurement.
{"formula": "Ba6As2PS", "space_group": "P2_1/c", "property": "relaxed structure and formation energy", "method": {"name": "r²SCAN+rVV10", "program": "dft", "known_error": "On compounds with a large volume per atom in our tests, it missed measured formation enthalpies by 0.06 eV per atom and volumes by 1.7% on average. Its competing phases and elements may have used any of our builds. Put on one zero, their energies agreed within 0.13 meV per atom in nine of ten, but about one magnetic run in fifty ended in another state."}, "notes": ["A learned potential took the relaxation's first steps, and DFT finished it. No distortion of lower symmetry was looked for, except any that an order of spins or orbitals brings, so the crystal may be unstable against one.", "The hull is built from a list of measured and predicted phases of these elements, in the same method. Most of those were relaxed by a learned potential and then loosely by DFT, which in a few left the potential's cell as it was.", "The states at the Fermi level are averaged over about 0.1 eV.", "A label such as Ba1 counts that element's sites, in the structure's order.", "Our list of phases has no other structure of this formula, so none was compared."], "caution": "Some of these results are doubtful; see the notes after them.", "structure": {"cell": {"a": 7.742, "b": 8.682, "c": 13.727, "beta": 123.59}, "sites": [["Ba", "4e", 0.0989, 0.0603, 0.25], ["Ba", "4e", 0.2543, 0.69, 0.0752], ["Ba", "4e", 0.3974, 0.1857, 0.0759], ["As", "4e", 0.2975, 0.0986, 0.75], ["P", "2a", 0, 0, 0], ["S", "2d", 0.5, 0, 0.5]], "relaxed_in": "r²SCAN+rVV10", "before_relaxation": {"source": "a calculated one from the Alexandria database", "space_group": "P2_1/c", "cell": {"a": 7.827, "b": 8.72, "c": 14.02, "beta": 123.46}, "sites": [["Ba", "4e", 0.0993, 0.0589, 0.2488], ["Ba", "4e", 0.2581, 0.6915, 0.0764], ["Ba", "4e", 0.3959, 0.1874, 0.0775], ["As", "4e", 0.2968, 0.097, 0.7496], ["P", "2a", 0, 0, 0], ["S", "2d", 0.5, 0, 0.5]]}}, "values": {"formation_energy_eV_per_atom": -1.417, "energy_above_hull_meV_per_atom": 90, "cohesive_energy_eV_per_atom": 4.03, "band_gap_eV": 0.0, "states_at_fermi_level_per_eV_per_atom": 0.33, "unenhanced_sommerfeld_coefficient_mJ_per_K2_per_mol_of_atoms": 0.77, "density_g_per_cm3": 4.48, "volume_Å3_per_atom": 38.43, "magnetic_order": "ferromagnetic", "kind_of_order_is_decided_in_this_method": false, "net_moment_μB_per_formula_unit": 0.98, "dimensions_of_bonding": 3, "is_polar": false, "nearest_neighbours_Å": {"Ba–S": 3.09, "Ba–P": 3.1, "Ba–As": 3.34}, "neighbours": {"Ba1": "1 P at 3.12 Å, 1 S at 3.15 Å and 2 As at 3.34 and 3.36 Å [BaPSAs₂, with angles of 88 to 142°]", "Ba2": "1 S at 3.09 Å, 1 P at 3.15 Å, 3 As (1 at 3.36, 1 at 3.46 and 1 at 4.21 Å) and 1 Ba at 3.99 Å", "Ba3": "1 P at 3.10 Å, 1 S at 3.17 Å, 3 As (1 at 3.34, 1 at 3.44 and 1 at 4.17 Å) and 1 Ba at 3.99 Å", "As": "8 Ba (6 at 3.34 to 3.46 and 2 at 4.17 to 4.21 Å)", "P": "6 Ba (2 at 3.10, 2 at 3.12 and 2 at 3.15 Å)", "S": "6 Ba (2 at 3.09, 2 at 3.15 and 2 at 3.17 Å)"}, "lowest_mixture_of_other_formulas": [{"formula": "Ba4As2S", "space_group": "I-42d", "share_of_atoms": 0.35, "formation_energy_eV_per_atom": -1.691, "structure_is_by_analogy": true}, {"formula": "Ba4P2S", "space_group": "I-42d", "share_of_atoms": 0.35, "formation_energy_eV_per_atom": -1.633, "structure_is_from": "our own calculations"}, {"formula": "Ba5As3", "space_group": "P6_3/mcm", "share_of_atoms": 0.267, "formation_energy_eV_per_atom": -1.288, "structure_is_from": "the Materials Project"}, {"formula": "Ba", "share_of_atoms": 0.033}], "energy_above_that_mixture_meV_per_atom": 90}, "notes_on_the_results": {"notes": ["Through its 2 As, 1 P and 1 S, Ba1 shares edges with 6 Ba, and corners with 12 Ba (Ba–P/S/As–Ba 87 to 180°). Through their 3 As, 1 P and 1 S, Ba2 and Ba3 each share edges with 9 Ba, and corners with 13 Ba (Ba–P/As/S–Ba 88 to 180°).", "The formation energy is relative to bcc Ba, grey As, black P (measured enthalpies usually start from red P or else from white P, which lies higher) and orthorhombic S₈.", "The magnetic order is undecided, since a rougher run with opposed spins, which are slight within the atomic spheres, ended near or below parallel spins and wasn't followed up. DFT often gives a metal weak moments that the real one lacks, so this one's may not be real."]}, "run_times": {"relaxation_and_ground_state": ["The learned potential PET-MAD, first guess at the structure, which DFT may not use (20 atoms): 15 s on 4 vCPUs (Intel Xeon).", "r²SCAN+rVV10 single point, 10 runs: from 9 s (20 atoms, 54 k-points, light settings) to 90 s (20 atoms, 54 k-points, spin-polarised, light settings) on 16 vCPUs, summing to 4.8 min.", "r²SCAN+rVV10 relaxation, 5 runs (20 atoms): from 31 s (120 k-points, 2 steps) to 98 s (60 k-points, spin-polarised, 7 steps) on 16 vCPUs, summing to 4.3 min.", "r²SCAN+rVV10 single point with band energies, 3 runs (20 atoms, 120 k-points, spin-polarised): from 46 s (bands at 11 k-points) to 82 s (bands at 126 k-points) on 16 vCPUs (AMD EPYC), summing to 3.2 min.", "Together these used 3.3 vCPU-hours."]}}